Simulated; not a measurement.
{"formula": "ThTc2", "space_group": "P6_3/mmc", "property": "phonon-limited electrical resistivity", "method": {"name": "Harmonic phonons and their coupling to the electrons by linear response in r²SCAN, without spin–orbit coupling, and then the Boltzmann equation, whose result our own script scales to the converged plasma energy", "program": "dft", "known_error": "In our tests it gave 0.35 to 1.6 times the measured resistivities of 37 compounds, and typically 0.85 times."}, "notes": ["The mesh of phonons stands for a supercell 20 Å wide. The electrons' smearing of 0.4 eV, with which the phonons were calculated, can hide a weak charge-density wave. For the sums over the Fermi surface, the phonons and their coupling were interpolated onto a much denser mesh.", "The resistivity that is given without an axis is the inverse of the conductivity's mean over directions, the mean free path is a mean too, and the plasma energy a root mean square.", "Spin–orbit coupling is left out, which may matter with Th.", "In our tests on 20 superconductors, λ in r²SCAN was typically 1.5 times the value inferred from experiment."], "caution": "The crystal's structure or ground state is in some doubt; see the notes after the results.", "structure": {"cell": {"a": 5.229, "c": 9.789}, "sites": [["Th", "4f", "1/3", "2/3", 0.0648], ["Tc", "2a", 0, 0, 0], ["Tc", "6h", 0.8306, 0.6612, 0.25]], "relaxed_in": "r²SCAN", "starting_structure": "a calculated one from the Materials Project"}, "values": {"resistivity_300K_microohm_cm": 62, "resistivity_by_axis_300K_microohm_cm": {"a": 49, "c": 130}, "resistivity_rise_300K_percent_per_K": 0.35, "resistivity_77K_microohm_cm": 12, "resistivity_of_8nm_wire_along_best_of_three_axes_300K_microohm_cm": 59, "current_weighted_mean_free_path_300K_nm": 2.4, "drude_lifetime_300K_fs": 5.6, "electronic_thermal_conductivity_by_wiedemann_franz_300K_W_per_m_K": 12, "plasma_energy_eV": 3.8, "plasma_energy_by_axis_eV": {"a": 4.2, "c": 2.5}, "root_mean_square_fermi_speed_1e6_m_per_s": 0.38, "states_of_both_spins_at_fermi_level_per_eV_per_atom": 0.7, "electron_phonon_coupling_lambda": 0.73, "transport_electron_phonon_coupling": 0.75, "phonon_energy_below_which_half_of_the_transport_coupling_lies_meV": 9.2, "phonon_energy_below_which_half_of_the_resistivity_at_77K_lies_meV": 8.5}, "ground_state": {"method": "r²SCAN", "program": "dft", "energy_above_hull_meV_per_atom": 0, "magnetic_order": "none"}, "notes_on_the_results": {"notes": ["In μΩ cm, the resistivity is 1207 times the transport coupling, λ_tr, over the square of the plasma energy in eV, times 0.98 for how fully 300 K excites the phonons, and times 0.99 for the rest: the current favours the states that scatter least, and the bands change within kT of the Fermi level. The rise with temperature and the value at 77 K are by Ziman's formula, which at 77 K lay 10 to 80% above the full Boltzmann equation in our tests.", "The mean free path is so short that a real crystal's resistivity would begin to saturate, below the value given. The wire is a square one along the best of three directions at right angles, whose walls scatter every electron diffusely. Wires in other directions may differ: in our two tests on cubic metals, they gave up to 7% more in NiAl, and about twice as much in ReO₃.", "The mean free path isn't scaled to the converged plasma energy, and its convergence with the mesh for the Fermi surface wasn't checked. With an eighth of the points on the mesh for the Fermi surface, the resistivity comes out within 1%, and the wire's differs by under 1%. The full mesh's density of states is within 3% of the converged one. There were 2 runs, in which the phonons' mesh, the k-points and the Fermi surface's mesh stood for supercells of the following widths. At 16, 31 and 94 Å, the softest phonons depended much on their interpolation, and λ was 0.72. The run at 20, 39 and 98 Å gave this result.", "The remaining notes are on the crystal's structure and ground state.", "Learned potentials relaxed some other structures of this formula and put them higher, and DFT didn't calculate them, so one may still be lower."]}, "run_times": {"this_property": ["r²SCAN single point, 2 runs (12 atoms): 8 s (75 k-points) and 28 s (500 k-points) on 4 vCPUs.", "r²SCAN relaxation (12 atoms, 196 k-points, 4 steps): 8 s on 16 vCPUs (AMD EPYC).", "r²SCAN DFPT electron–phonon coupling with its ground state, Boltzmann resistivity and Eliashberg equations, 2 runs (12 atoms): 30 min (144 k-points, 18-point q-mesh, 3,888-point fine k- and q-mesh) and 47 min (256 k-points, 32-point q-mesh, 4,000-point fine k- and q-mesh) on 60 vCPUs (Intel Xeon).", "Together these used 78 vCPU-hours."]}}